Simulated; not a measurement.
{"title": "The binding of Mn–O pairs in Cu", "host": {"structure": "face-centred cubic", "space_group": "Fm-3m (225)", "sites_in_the_supercell": 108, "its_shortest_side_Å": 10.7}, "method": "Plane-wave PAW DFT in VASP 6.6.1, at 0 K and with no zero-point energy, in one periodic supercell of the ideal crystal. The learned potential PET-MAD proposed starts, and r²SCAN relaxed them. PBEsol and RPBE are single points on those structures, scaled to each one's own volume, and might themselves prefer others. All three share r²SCAN's corrections for a denser k-mesh and for elastic images. Relaxations were at a fixed lattice, at 420 eV on a 2×2×2 shifted mesh. The pairs' began shaken, and any symmetry that they nearly ended with was then made exact. The guests' values are from final single points at 500 eV, on a 4×4×4 shifted mesh, with Gaussian smearing of 0.2 eV extrapolated to none. The denser mesh is 6×6×6 shifted, with r²SCAN's density held, so VASP warns of its stress and forces, which aren't used. The potential relaxed 33 placings of the pair, and r²SCAN 4 of those: the nearest few, and the potential's lowest. So a lower form, or a bound one further apart, can have been missed. Sites are compared without the correction for images, with a replaced atom going to the bulk. Alone, Mn was relaxed with spin. The pairs were relaxed with spin, from one set of starting moments. A run with spin began with a few cycles of PBEsol+U, which aren't meant to converge, so that its moments started full. No value has a U.", "definitions": "A binding energy is the total energy of the two lone guests' cells, less that of the pair's cell and the perfect one, so it's positive where they attract. It's corrected for each cell's elastic energy with its periodic images, by point dipoles in an anisotropic continuum, from r²SCAN's stresses and stiffness in all three methods. Each guest is on the site that r²SCAN found lowest for it alone, of those listed as tried, and may shift in a pair. Only the lowest place of each sort is given, and another, such as a second kind of void, can lie within 0.03 eV. The host lacks only the atoms that the guests replace. No further vacancy, antisite or third guest takes part, and nothing precipitates, though any of those may lie far lower. Spins are collinear, with no spin–orbit coupling. A relaxation volume is that by which the free crystal would swell, and a moment is that in the atom's own sphere. A guest's neighbours are the host's atoms up to 0.35 Å beyond its nearest. A lone guest's offset of under 0.1 Å from its site may only be left from a shaken start.", "lab_check": "Pairs of a substitutional and an interstitial guest missed our mark against measurements. For O with Ti, V and Ta in Nb, r²SCAN binds too weakly by 0.19, 0.14 and 0.24 eV (27, 25 and 80%), so its mean error is 37% of their mean binding, where the mark was 30%. The signs and the order are right. Those measurements (Lauf and Altstetter, Acta Metall. 27, 1979) rest on a model of trapping in alloys of a few per cent. No other host, and no interstitial but O, was checked.", "known_errors": "The cell's size is probably the largest error. Going from 108 to 256 atoms moved r²SCAN's binding energy of the closest pair by 0.004 eV (2%) for Al–Al in Cu and 0.005 (10%) for Cu–Cu in Al, but by 0.08 (48%) for Ti–O in Al, whose greatest fell by 0.06 (60%). So one of under about 0.1 eV may be the cell's, even where the methods agree. Relaxing at the coarser settings can leave 0.02 eV, which is 20% of a weak binding of 0.1 eV. In five cases, denser meshes moved r²SCAN's by up to 0.024 eV (at most 14% of a case's largest), and the other two methods', with the shared correction, by up to 0.04 (at most 42%). In two, a higher cutoff with harder datasets moved them by up to 0.008 eV (5%). Those tests moved a lone guest's relaxation volume by up to 1.3 Å³ (20%). A harder search with the same potential, from another seed, found no lower pair in 6 of 6 cases. All these tests were in Al or Cu, but for one of the self-consistent mesh in Mo. Halving the smearing moves a binding energy by 0.005 eV on average (5% of a weak one), and by up to 0.025. No second code has repeated these values.", "host's_volume_per_atom_Å³": {"r²SCAN": 11.39, "PBEsol": 11.31, "RPBE": 12.41}, "lone_guests_in_r²SCAN": {"Mn": {"site": "in place of Cu", "neighbours_Å": "12 Cu at 2.56", "off_its_site_Å": 0.0, "Bader_charge": 0.72, "moment_μB": 3.93, "relaxation_volume_Å³": 3.6, "principal_elastic_dipoles_eV": [3.7, 3.7, 3.7]}, "O": {"site": "between the sites", "other_sites_tried_eV_above_it": {"off-centre in a vacancy of Cu": 0.25}, "neighbours_Å": "6 Cu at 1.97", "Bader_charge": -1.14, "relaxation_volume_Å³": 11.6, "principal_elastic_dipoles_eV": [11.8, 11.8, 11.8]}}, "pairs": [{"distance_Å": 1.85, "binding_energy_eV": {"r²SCAN": 0.1, "PBEsol": 0.195, "RPBE": 0.256}, "of_which_the_corrections_eV": {"for_images": 0.035, "to_the_densest_mesh": 0.009}, "r²SCAN": {"shared_neighbours": 3, "change_in_relaxation_volume_Å³": 1.8, "host's_largest_move_Å": 0.36, "Mn": {"neighbours_Å": "3 Cu at 2.52, 6 Cu at 2.59, 3 Cu at 2.83", "off_its_site_Å": 0.06, "Bader_charge": 0.89, "moment_μB": 3.78}, "O": {"neighbours_Å": "3 Cu at 1.85", "Bader_charge": -1.09, "moment_μB": 0.03}}}, {"distance_Å": 1.9, "binding_energy_eV": {"r²SCAN": 0.478, "PBEsol": 0.531, "RPBE": 0.485}, "of_which_the_corrections_eV": {"for_images": 0.015, "to_the_densest_mesh": -0.009}, "r²SCAN": {"shared_neighbours": 4, "change_in_relaxation_volume_Å³": -0.5, "host's_largest_move_Å": 0.2, "Mn": {"neighbours_Å": "4 Cu at 2.50, 4 Cu at 2.59, 4 Cu at 2.77", "off_its_site_Å": 0.13, "Bader_charge": 0.85, "moment_μB": 3.84}, "O": {"neighbours_Å": "1 Cu at 1.98, 4 Cu at 1.99", "Bader_charge": -1.18, "moment_μB": 0.05}}}, {"distance_Å": 3.05, "binding_energy_eV": {"r²SCAN": -0.002, "PBEsol": -0.026, "RPBE": -0.01}, "of_which_the_corrections_eV": {"for_images": 0.018, "to_the_densest_mesh": -0.009}, "r²SCAN": {"shared_neighbours": 3, "change_in_relaxation_volume_Å³": 0.0, "host's_largest_move_Å": 0.22, "Mn": {"neighbours_Å": "3 Cu at 2.55, 6 Cu at 2.58, 3 Cu at 2.62", "off_its_site_Å": 0.03, "Bader_charge": 0.73, "moment_μB": 3.98}, "O": {"neighbours_Å": "3 Cu at 1.96, 3 Cu at 1.99", "Bader_charge": -1.14, "moment_μB": 0.02}}}, {"distance_Å": 4.07, "binding_energy_eV": {"r²SCAN": 0.021, "PBEsol": 0.027, "RPBE": 0.028}, "of_which_the_corrections_eV": {"for_images": 0.015, "to_the_densest_mesh": -0.009}, "r²SCAN": {"shared_neighbours": 1, "change_in_relaxation_volume_Å³": -0.2, "host's_largest_move_Å": 0.2, "Mn": {"neighbours_Å": "1 Cu at 2.48, 1 Cu at 2.53, 4 Cu at 2.55, 2 Cu at 2.56, 2 Cu at 2.58, 2 Cu at 2.59", "off_its_site_Å": 0.04, "Bader_charge": 0.72, "moment_μB": 3.92}, "O": {"neighbours_Å": "1 Cu at 1.95, 1 Cu at 1.96, 4 Cu at 1.97", "Bader_charge": -1.14, "moment_μB": 0.0}}}], "greatest_binding_energy_of_these_eV": {"r²SCAN": 0.478, "PBEsol": 0.531, "RPBE": 0.485}, "the_methods'_agreement": {"r²SCAN's_lowest_form_within_0.15_Å_of_the_closest": "attracts in r²SCAN, PBEsol and RPBE", "each_method's_lowest_form": "attracts in r²SCAN, PBEsol and RPBE", "methods_that_prefer_another_form_than_r²SCAN's_by_over_0.02_eV": "none"}, "pairing_constant": {"about": "The number of pairs over the product of the lone guests' numbers, all three counted per host atom, in a dilute solution at equilibrium. It's summed over the listed forms that bind, each by its number of orientations, and has no vibrational or magnetic entropy, so it's good only to an order of magnitude at best. It's less sure where a lone guest rattles on its site, as F does in Cu, whose 24 orientations could as well count as one. The guests may not move fast enough to reach it.", "log10_at_100_°C": {"r²SCAN": 7.2, "PBEsol": 7.9, "RPBE": 7.3}, "log10_at_400_°C": {"r²SCAN": 4.4, "PBEsol": 4.8, "RPBE": 4.4}}, "atoms_near_r²SCAN's_lowest_pair_Å": "Mn 0.00 0.00 0.00; O 0.00 0.00 1.90; Cu 0.00 0.00 3.88; Cu 1.99 0.00 1.92; Cu -1.99 0.00 1.92; Cu 0.00 1.99 1.92; Cu 0.00 -1.99 1.92; Cu 1.83 0.00 -1.70; Cu -1.83 0.00 -1.70; Cu 0.00 1.83 -1.70; Cu 0.00 -1.83 -1.70; Cu 1.83 1.83 0.10; Cu -1.83 1.83 0.10; Cu 1.83 -1.83 0.10; Cu -1.83 -1.83 0.10; Cu 1.81 1.81 3.72; Cu -1.81 1.81 3.72; Cu 1.81 -1.81 3.72; Cu -1.81 -1.81 3.72", "run_times": ["a reference's energy against its size, by r²SCAN in VASP (1 atoms): 138 s on 32 vCPUs (AMD EPYC).", "a reference's energy against its size, by PBEsol in VASP (1 atoms): 50 s on 32 vCPUs (AMD EPYC).", "a reference's energy against its size, by RPBE in VASP (1 atoms): 55 s on 32 vCPUs (AMD EPYC).", "a relaxation by r²SCAN at the quick settings, in VASP, 10 runs (108 to 109 atoms): 539 to 9,174 s each on 32 vCPUs (AMD EPYC, Intel Xeon).", "the strained host, for its stiffness, by r²SCAN in VASP, 6 runs (1 atoms): 391 to 592 s each on 32 vCPUs (AMD EPYC).", "tests of the perfect cell for a distortion and a moment, by r²SCAN in VASP (108 atoms): 4,659 s on 32 vCPUs (AMD EPYC).", "a single point by r²SCAN at the final settings, and on a denser mesh with its density held, in VASP, 8 runs (108 to 109 atoms): 1,331 to 19,014 s each on 32 vCPUs (AMD EPYC, Intel Xeon).", "a search with the learned potential PET-MAD, 6 runs: 42 to 119 s each on 8 vCPUs (AMD EPYC, Intel Xeon).", "a single point by PBEsol at the final settings, in VASP, 7 runs (108 to 109 atoms): 366 to 16,269 s each on 32 vCPUs (AMD EPYC, Intel Xeon).", "a single point by RPBE at the final settings, in VASP, 7 runs (108 to 109 atoms): 449 to 4,889 s each on 32 vCPUs (AMD EPYC, Intel Xeon)."]}